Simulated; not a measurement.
{"formula": "Ba3Sc2O5I2", "space_group": "I4/mmm", "property": "spin–orbit splittings at the band edges", "method": {"name": "r²SCAN with spin–orbit coupling", "program": "dft", "known_error": "In our tests on 11 semiconductors with no atom heavier than tellurium, r²SCAN's split-off energies were typically 5% under the measured ones (in Carrier and Wei, arXiv:cond-mat/0403409), while its gaps are usually too narrow, and its spin splittings have had only one test against measurement (Sakano et al., arXiv:1205.3005)."}, "notes": ["The bands, and so the gap, were made self-consistent with spin–orbit coupling, with no atom moved.", "The crystal has an inversion, which with time reversal keeps every level twofold, so no band's spins are split.", "Coordinates of k are in the reciprocal axes of the conventional cell.", "The remaining notes are on the crystal's structure and ground state.", "The gap in r²SCAN+rVV10 is typically 20 to 30% too narrow, by our tests.", "With spin–orbit coupling a gap in r²SCAN+rVV10 is usually too narrow, so it needn't be nearer the real one than the gap without."], "values": {"r²SCAN_gap_without_the_coupling_eV": 4.07, "r²SCAN_gap_with_the_coupling_eV": 3.76, "valence_top_at": "Γ", "conduction_bottom_at": "zone-boundary point k = (0, 0, 1)", "valence_spin_splitting_meV": 0, "valence_spin_splitting_coefficient_α_eV_Å": 0, "conduction_spin_splitting_meV": 0, "conduction_spin_splitting_coefficient_α_eV_Å": 0}, "structure": {"cell": {"a": 4.235, "c": 28.229}, "sites": [["Ba", "2a", 0, 0, 0], ["Ba", "4e", 0, 0, 0.1372], ["Sc", "4e", 0, 0, 0.4306], ["O", "2b", 0, 0, 0.5], ["O", "8g", 0, 0.5, 0.078], ["I", "4e", 0, 0, 0.3023]], "relaxed_in": "r²SCAN+rVV10", "starting_structure": "a calculated one, made by putting other elements into a structure from the Materials Project or the Crystallography Open Database and relaxing it with the learned potential PET-OMat"}, "ground_state": {"method": "r²SCAN+rVV10", "program": "dft", "energy_above_hull_meV_per_atom": 8, "magnetic_order": "none"}, "notes_on_the_results": {"notes": ["Without the coupling, neither edge is a threefold level that lies clear of the other bands, so no split-off energy is given."]}, "run_times": {"this_property": ["r²SCAN single point, 2 runs (12 atoms): 16 s (49 k-points) and 20 s (243 k-points) on 4 vCPUs (Intel Xeon).", "r²SCAN single point with band energies, 2 runs (12 atoms, 49 k-points): 16 s (bands at 3 k-points) and 19 s (bands at 33 k-points) on 4 vCPUs (Intel Xeon).", "r²SCAN+SOC single point with band energies (12 atoms, 49 k-points, with a search for the band edges over many further k-points): 27 s on 16 vCPUs (Intel Xeon).", "Together these used 12 vCPU-minutes."]}}